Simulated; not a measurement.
{"formula": "Ca2YNbO6", "space_group": "P2_1/c", "property": "infrared spectrum", "method": {"name": "r²SCAN, from the harmonic vibrations at Γ and the Born charges", "program": "our DFT code", "known_error": "In our tests of r²SCAN on 200 measured infrared and Raman lines of 41 crystals, half of the frequencies were within 1.6% and nine in ten within 7%, soft ones worst, but no intensity was compared with a measurement."}, "notes": ["By symmetry, the optical modes are 12Ag + 12Bg, seen in Raman spectra alone; and 17Au + 16Bu, seen in infrared spectra alone.", "Only a few kinds of bond are examined in naming a mode's motion, so it may also stretch others.", "The lines are at their harmonic, transverse frequencies. Stability away from Γ wasn't calculated. Intensities are areas, averaged over directions and for a mole of the formula as it's written. A relative one has the largest as 100, and is null where symmetry forbids the line. Brackets give the direction of the field that is absorbed. Only the main shares of the kinetic energy are given.", "The remaining notes are on the crystal's structure and ground state.", "In a wide-gap oxide of Ti, V, Nb, Ta, Mo or W, the gap in r²SCAN is typically 0 to 15% below the measured edge of absorption, by our tests."], "caution": "Some of these results are doubtful; see the notes after them.", "values": {"infrared_active_lines": 33, "strongest_line_cm-1": 350, "its_intensity_km_per_mol": 1468, "total_intensity_km_per_mol": 12334, "highest_polar_longitudinal_frequency_cm-1": 726, "lines": [{"frequency_cm-1": 75, "symmetry": "Bu (⊥ b)", "relative_intensity": 41, "raman_active": false, "kinetic_energy": "O 59%, Ca 22%"}, {"frequency_cm-1": 95, "symmetry": "Au (∥ b)", "relative_intensity": 0, "raman_active": false, "kinetic_energy": "O 42%, Nb 33%", "motion": "shifts NbO₆ groups"}, {"frequency_cm-1": 116, "symmetry": "Au (∥ b)", "relative_intensity": 8, "raman_active": false, "kinetic_energy": "Y 44%, Ca 36%"}, {"frequency_cm-1": 129, "symmetry": "Bu (⊥ b)", "relative_intensity": 6, "raman_active": false, "kinetic_energy": "Ca 47%, Nb 37%"}, {"frequency_cm-1": 131, "symmetry": "Au (∥ b)", "relative_intensity": 1, "raman_active": false, "kinetic_energy": "Y 45%, Nb 35%"}, {"frequency_cm-1": 132, "symmetry": "Ag", "relative_intensity": null, "raman_active": true, "kinetic_energy": "O 51%, Ca 49%"}, {"frequency_cm-1": 138, "symmetry": "Bu (⊥ b)", "relative_intensity": 11, "raman_active": false, "kinetic_energy": "Y 54%, Ca 21%"}, {"frequency_cm-1": 147, "symmetry": "Ag", "relative_intensity": null, "raman_active": true, "kinetic_energy": "O 54%, Ca 46%"}, {"frequency_cm-1": 155, "symmetry": "Bg", "relative_intensity": null, "raman_active": true, "kinetic_energy": "O 68%, Ca 32%", "motion": "turns NbO₆ groups"}, {"frequency_cm-1": 168, "symmetry": "Au (∥ b)", "relative_intensity": 2, "raman_active": false, "kinetic_energy": "Ca 56%, Y 22%, Nb 15%"}, {"frequency_cm-1": 174, "symmetry": "Au (∥ b)", "relative_intensity": 27, "raman_active": false, "kinetic_energy": "O 47%, Ca 31%"}, {"frequency_cm-1": 180, "symmetry": "Bu (⊥ b)", "relative_intensity": 47, "raman_active": false, "kinetic_energy": "O 57%, Ca 37%"}, {"frequency_cm-1": 190, "symmetry": "Ag", "relative_intensity": null, "raman_active": true, "kinetic_energy": "Ca 93%"}, {"frequency_cm-1": 191, "symmetry": "Au (∥ b)", "relative_intensity": 7, "raman_active": false, "kinetic_energy": "O 53%, Y 22%"}, {"frequency_cm-1": 195, "symmetry": "Bg", "relative_intensity": null, "raman_active": true, "kinetic_energy": "Ca 81%, O 19%"}, {"frequency_cm-1": 197, "symmetry": "Bu (⊥ b)", "relative_intensity": 58, "raman_active": false, "kinetic_energy": "Y 55%, O 26%"}, {"frequency_cm-1": 209, "symmetry": "Bu (⊥ b)", "relative_intensity": 40, "raman_active": false, "kinetic_energy": "Y 54%, Nb 16%"}, {"frequency_cm-1": 211, "symmetry": "Au (∥ b)", "relative_intensity": 4, "raman_active": false, "kinetic_energy": "Ca 45%, Y 33%"}, {"frequency_cm-1": 216, "symmetry": "Bg", "relative_intensity": null, "raman_active": true, "kinetic_energy": "Ca 56%, O 44%"}, {"frequency_cm-1": 221, "symmetry": "Bg", "relative_intensity": null, "raman_active": true, "kinetic_energy": "Ca 54%, O 46%"}, {"frequency_cm-1": 240, "symmetry": "Au (∥ b)", "relative_intensity": 20, "raman_active": false, "kinetic_energy": "O 37%, Y 24%, Nb 23%"}, {"frequency_cm-1": 252, "symmetry": "Bg", "relative_intensity": null, "raman_active": true, "kinetic_energy": "O 53%, Ca 47%"}, {"frequency_cm-1": 252, "symmetry": "Au (∥ b)", "relative_intensity": 2, "raman_active": false, "kinetic_energy": "O 77%", "motion": "bends NbO₆ groups"}, {"frequency_cm-1": 260, "symmetry": "Bu (⊥ b)", "relative_intensity": 0, "raman_active": false, "kinetic_energy": "Ca 36%, O 30%, Y 18%"}, {"frequency_cm-1": 261, "symmetry": "Ag", "relative_intensity": null, "raman_active": true, "kinetic_energy": "Ca 69%, O 31%"}, {"frequency_cm-1": 264, "symmetry": "Ag", "relative_intensity": null, "raman_active": true, "kinetic_energy": "O 71%, Ca 29%", "motion": "turns NbO₆ groups"}, {"frequency_cm-1": 280, "symmetry": "Bu (⊥ b)", "relative_intensity": 5, "raman_active": false, "kinetic_energy": "O 56%, Nb 25%, Ca 16%", "motion": "bends NbO₆ groups"}, {"frequency_cm-1": 284, "symmetry": "Au (∥ b)", "relative_intensity": 73, "raman_active": false, "kinetic_energy": "O 60%, Nb 20%"}, {"frequency_cm-1": 296, "symmetry": "Bu (⊥ b)", "relative_intensity": 5, "raman_active": false, "kinetic_energy": "O 47%, Ca 28%, Nb 22%", "motion": "bends NbO₆ groups"}, {"frequency_cm-1": 313, "symmetry": "Bg", "relative_intensity": null, "raman_active": true, "kinetic_energy": "O 81%, Ca 19%", "motion": "turns NbO₆ groups"}, {"frequency_cm-1": 318, "symmetry": "Au (∥ b)", "relative_intensity": 42, "raman_active": false, "kinetic_energy": "O 48%, Ca 25%, Nb 20%"}, {"frequency_cm-1": 322, "symmetry": "Ag", "relative_intensity": null, "raman_active": true, "kinetic_energy": "O 92%", "motion": "turns NbO₆ groups"}, {"frequency_cm-1": 331, "symmetry": "Au (∥ b)", "relative_intensity": 4, "raman_active": false, "kinetic_energy": "O 51%, Nb 27%, Y 17%", "motion": "bends NbO₆ groups"}, {"frequency_cm-1": 340, "symmetry": "Bu (⊥ b)", "relative_intensity": 82, "raman_active": false, "kinetic_energy": "O 49%, Nb 34%, Y 17%"}, {"frequency_cm-1": 350, "symmetry": "Bu (⊥ b)", "relative_intensity": 100, "raman_active": false, "kinetic_energy": "O 54%, Nb 23%"}, {"frequency_cm-1": 370, "symmetry": "Bu (⊥ b)", "relative_intensity": 12, "raman_active": false, "kinetic_energy": "O 79%", "motion": "bends NbO₆ groups"}, {"frequency_cm-1": 378, "symmetry": "Ag", "relative_intensity": null, "raman_active": true, "kinetic_energy": "O 96%", "motion": "bends NbO₆ groups"}, {"frequency_cm-1": 393, "symmetry": "Bg", "relative_intensity": null, "raman_active": true, "kinetic_energy": "O 95%", "motion": "bends NbO₆ groups"}, {"frequency_cm-1": 407, "symmetry": "Au (∥ b)", "relative_intensity": 7, "raman_active": false, "kinetic_energy": "O 55%, Nb 25%", "motion": "bends NbO₆ groups"}, {"frequency_cm-1": 414, "symmetry": "Bu (⊥ b)", "relative_intensity": 2, "raman_active": false, "kinetic_energy": "O 64%, Nb 17%", "motion": "bends NbO₆ groups"}, {"frequency_cm-1": 433, "symmetry": "Ag", "relative_intensity": null, "raman_active": true, "kinetic_energy": "O 100%", "motion": "bends NbO₆ groups"}, {"frequency_cm-1": 434, "symmetry": "Bg", "relative_intensity": null, "raman_active": true, "kinetic_energy": "O 98%", "motion": "bends NbO₆ groups"}, {"frequency_cm-1": 440, "symmetry": "Ag", "relative_intensity": null, "raman_active": true, "kinetic_energy": "O 100%", "motion": "bends NbO₆ groups"}, {"frequency_cm-1": 448, "symmetry": "Au (∥ b)", "relative_intensity": 0, "raman_active": false, "kinetic_energy": "O 91%", "motion": "bends NbO₆ groups"}, {"frequency_cm-1": 471, "symmetry": "Bg", "relative_intensity": null, "raman_active": true, "kinetic_energy": "O 99%", "motion": "bends NbO₆ groups"}, {"frequency_cm-1": 474, "symmetry": "Bu (⊥ b)", "relative_intensity": 26, "raman_active": false, "kinetic_energy": "O 97%", "motion": "stretches Nb–O antisymmetrically"}, {"frequency_cm-1": 486, "symmetry": "Au (∥ b)", "relative_intensity": 70, "raman_active": false, "kinetic_energy": "O 96%", "motion": "stretches Nb–O antisymmetrically"}, {"frequency_cm-1": 495, "symmetry": "Bu (⊥ b)", "relative_intensity": 50, "raman_active": false, "kinetic_energy": "O 96%", "motion": "stretches Nb–O antisymmetrically"}, {"frequency_cm-1": 503, "symmetry": "Au (∥ b)", "relative_intensity": 21, "raman_active": false, "kinetic_energy": "O 87%", "motion": "stretches Nb–O antisymmetrically"}, {"frequency_cm-1": 525, "symmetry": "Bu (⊥ b)", "relative_intensity": 65, "raman_active": false, "kinetic_energy": "O 95%", "motion": "stretches Nb–O antisymmetrically"}, {"frequency_cm-1": 529, "symmetry": "Ag", "relative_intensity": null, "raman_active": true, "kinetic_energy": "O 100%", "motion": "stretches Nb–O antisymmetrically"}, {"frequency_cm-1": 536, "symmetry": "Au (∥ b)", "relative_intensity": 0, "raman_active": false, "kinetic_energy": "O 85%", "motion": "stretches Nb–O antisymmetrically"}, {"frequency_cm-1": 548, "symmetry": "Bg", "relative_intensity": null, "raman_active": true, "kinetic_energy": "O 100%", "motion": "stretches Nb–O antisymmetrically"}, {"frequency_cm-1": 553, "symmetry": "Ag", "relative_intensity": null, "raman_active": true, "kinetic_energy": "O 100%", "motion": "stretches Nb–O antisymmetrically"}, {"frequency_cm-1": 675, "symmetry": "Bg", "relative_intensity": null, "raman_active": true, "kinetic_energy": "O 97%", "motion": "stretches Nb–O antisymmetrically"}, {"frequency_cm-1": 762, "symmetry": "Bg", "relative_intensity": null, "raman_active": true, "kinetic_energy": "O 100%", "motion": "stretches Nb–O symmetrically"}, {"frequency_cm-1": 768, "symmetry": "Ag", "relative_intensity": null, "raman_active": true, "kinetic_energy": "O 100%", "motion": "stretches Nb–O symmetrically"}]}, "structure": {"cell": {"a": 5.582, "b": 5.817, "c": 9.787, "beta": 124.66}, "sites": [["Ca", "4e", 0.2618, 0.0546, 0.7465], ["Y", "2a", 0, 0, 0], ["Nb", "2d", 0.5, 0, 0.5], ["O", "4e", 0.1531, 0.0489, 0.2666], ["O", "4e", 0.2655, 0.6835, 0.0548], ["O", "4e", 0.3877, 0.2148, 0.0663]], "relaxed_in": "r²SCAN", "starting_structure": "a calculated one from the Materials Project"}, "ground_state": {"method": "r²SCAN", "program": "our DFT code", "energy_above_hull_meV_per_atom": 10, "magnetic_order": "none"}, "notes_on_the_results": {"notes": ["The second strongest line, at 340 cm⁻¹, is 82% as strong as the strongest, so a small error could make them change places.", "The Born charges, as means over directions and each element's atoms, are 2.41 for Ca, 4.46 for Y, 6.75 for Nb and −2.67 for O. A line's dipole needn't follow from the mean Born charges, since their principal values run from −4.42 to −1.71 for O.", "The remaining notes are on the crystal's structure and ground state.", "An estimate puts this formula's other structure higher. It rests on a stored DFT result in VASP's r²SCAN, shifted by a fit to the scale of our DFT code's r²SCAN. Only the shift depends on a structure that a learned potential relaxed."]}, "run_times": {"this_property": ["Our DFT code, r²SCAN DFPT Γ-point phonons, permittivity and Born charges with their ground state (20 atoms, 36 k-points, further k-points of its own for the field's response): 58 s on 16 vCPUs (Intel Xeon)."]}}